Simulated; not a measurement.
{"material": "Pm-3m HoHg(100) on P6/mmm SrAg₅(11-21)", "family": "joints between two conductors", "design": {"substrate": "SrAg5", "film": "HoHg", "fit": 1}, "method": "One abrupt interface between two stoichiometric slabs in vacuum, at 0 K, with the film strained to the substrate. Indices are on the axes of each space group's standard setting. Each crystal was relaxed beforehand in r²SCAN+rVV10 in VASP. The learned potential PET-MAD ranked its faces and endings, and with D3 chose the arrangement, and but for magnetic metals and some other magnets set the film's thinning and inner displacements and each slab's far face, which DFT holds as they are. r²SCAN+rVV10 in our DFT code (PAW, 480 eV, dipole correction) relaxed up to 6 Å on each side of the interface, and the same atoms of each slab alone, for up to three pairs of endings. The values are those of the pair with the highest work of separation less the cost of its two cuts, which is the potential's less what the bare slabs gain in DFT.", "check_against_measurements": {"summary": "The works were compared with published values for 30 pairs. The 6 pairs of solid elements, whose values rest on estimated surface energies, were 0.27 J/m² off (root mean square), but the 24 of a metal on a carbide, nitride or boride, mostly measured as liquid drops and then raised by 28% (the median by which the solid metals' calculated surface energies exceed their liquids' measured surface tensions), were 1.3 J/m² too high on average, and their differences hardly beat predicting none (1.15 against 1.26 J/m²). The work functions of 41 faces, nearly all of elements, were 0.31 eV off, and 0.11 eV too low on average. Works between other compounds, and the distance, are unchecked. About a fifth of the library was added after this comparison: most of its magnets, ordered alloys and semimetals, every crystal of over 24 atoms, and those with Pr, Nd or a noble gas.", "properties": {"work of separation": {"bar": "missed, with an error in a change of 1.18 J/m², against a bar of 0.45 and 1.44 for predicting no change", "least_change_taken_as_resolved": "1.45 J/m²"}, "contact potential": {"bar": "missed, with an error in a change of 0.41 eV, against a bar of 0.30 and 0.82 for predicting no change", "least_change_taken_as_resolved": "0.45 eV"}}}, "known_limit": "Where our DFT code holds a lanthanide's 4f shell in the core, it uses pslibrary's PAW files with an added f projector. That projector was set by agreement with VASP, so a repeat in VASP isn't wholly independent.", "warnings": ["The 4f electrons of Ho are held in the core, as for a trivalent atom, by pslibrary's PAW files with an added f projector that was set by agreement with VASP.", "Nothing tests how far the two crystals would react in time, or whether this interface could be grown. Other faces, endings or oxygen contents can give very different values."], "substrate": {"formula": "SrAg5", "space_group": "P6/mmm", "lattice_lengths_A": [5.697, 5.697, 4.548], "face": "(11-21)", "cells_in_the_ending": 1, "outer_planes_before_relaxing": "SrAg₄, Ag at 1.2 Å, SrAg₄ at 2.4 Å", "on_the_relaxed_bare_face": "each element's outermost atom lies at a depth of 0.0 Å for Ag and 0.1 Å for Sr", "bare_work_function_eV": 3.61}, "film": {"formula": "HoHg", "space_group": "Pm-3m", "lattice_lengths_A": [3.66, 3.66, 3.66], "face": "(100)", "cells_in_the_ending": 1, "outer_planes_before_relaxing": "Ho, Hg at 1.8 Å", "on_the_relaxed_bare_face": "each element's outermost atom lies at a depth of 0.0 Å for Ho and 1.7 Å for Hg", "note": "The lattice lengths are the unstrained crystal's, and the bare levels the strained film's.", "bare_work_function_eV": 3.34}, "fit": "4 cells of HoHg(100) on 1 of SrAg₅(11-21), with [001] along [1-213], in 53.0 Å² and 62 atoms; the film is strained by +3.7% and −4.7% in the plane and +1.4% along its normal", "values": {"work_of_separation_J_per_m2": 2.3, "shortest_distance_across_A": 2.82, "contact_potential_eV": -0.28}, "standard_errors": {"work_of_separation_J_per_m2": 0.03, "contact_potential_eV": 0.04}, "definitions": {"work_of_separation_J_per_m2": "The energy to part the interface into two relaxed slabs, with the film still strained.", "shortest_distance_across_A": "The shortest distance between an atom of the substrate and one of the film.", "contact_potential_eV": "The film's work function less the substrate's, on the bare faces that join.", "standard_errors": "Rough allowances for tied endings, a field in a slab, charge in r²SCAN's bands or a semimetal's gap on the k-mesh. They aren't statistical, and leave out the method's own error."}, "search": ["the learned potential PET-MAD, with D3's dispersion, relaxed 32 placings of 4 pairs of endings, and has a work of separation of 2.30 J/m² for this one", "SrAg₅ ends, before relaxing and in one cell of its face, in SrAg₄, Ag at 1.2 Å, SrAg₄ at 2.4 Å", "HoHg ends, before relaxing and in one cell of its face, in Ho, Hg at 1.8 Å", "the potential has no spin, and was given Y in place of Ho"], "other_endings": ["in the same DFT with SrAg₅ ending in Ag, SrAg₄ at 1.2 Å, Ag at 2.4 Å, which ranks 0.06 J/m² behind: contact potential −0.36 eV and work of separation 2.24 J/m², with a bare work function of 3.70 eV for SrAg₅ and Ho–Ag nearest across (its joined cell's furthest atom, of Ho, moved 0.54 Å)", "in the same DFT with HoHg ending in Hg, Ho at 1.8 Å, which ranks 0.47 J/m² behind: contact potential +0.74 eV and work of separation 1.84 J/m², with a bare work function of 4.35 eV for HoHg and Hg–Ag nearest across (its joined cell's furthest atom, of Sr, moved 0.39 Å)", "another pair of endings ties with the first, in this ranking or in the potential's alone, so its values could have come first"], "bonding": "shortest distance across 2.82 Å (Ho–Ag, the film's atom first); contacts within 1.17 times their covalent radii and 0.7 Å of both atoms' shortest: Ho–Ag 28.3 per nm² at 2.82–3.51 Å", "structure": {"cell_A": [[7.29, 0.0, 0.0], [-0.612, 7.264, 0.0], [0.0, 0.0, 40.32]], "symbols": "Ag Sr Ag Ag Ag Ag Ag Sr Ag Ag Ag Ag Ag Sr Ag Ag Ag Ag Ag Sr Ag Ag Ag Ag Ag Sr Ag Ag Ag Ag Hg Ho Hg Ho Hg Ho Hg Ho Hg Ho Hg Ho Hg Ho Hg Ho Hg Ho Hg Ho Hg Ho Hg Ho Hg Ho Hg Ho Hg Ho Hg Ho", "substrate_atoms": 30, "positions_from_the_learned_potential_A": [[0.46, 6.28, 7.24], [2.82, 4.1, 8.17], [0.65, 1.59, 8.14], [5.15, 6.48, 8.14], [3.2, 0.41, 8.15], [6.54, 4.04, 8.15], [5.38, 1.75, 9.3], [0.04, 6.67, 10.53], [5.07, 4.25, 10.55], [2.87, 1.85, 10.54], [0.32, 3.02, 10.54], [3.69, 6.69, 10.54], [2.53, 4.37, 11.73], [5.06, 2.05, 12.93], [2.23, 6.89, 12.93], [-0.0, 4.47, 12.93], [4.76, 5.68, 12.93], [1.42, 2.05, 12.93], [-0.36, 7.03, 14.06], [2.18, 4.7, 15.25], [0.05, 2.36, 15.33], [4.32, 7.01, 15.35], [2.53, 1.06, 15.34], [5.84, 4.66, 15.35], [4.82, 2.27, 16.52], [-0.53, 7.19, 17.26], [4.23, 4.78, 17.67], [2.26, 2.65, 17.67], [6.95, 3.7, 17.96], [3.57, 0.03, 17.98], [-0.25, 3.57, 33.08], [5.07, 5.39, 31.36], [-0.25, 3.58, 29.47], [5.06, 5.39, 27.56], [-0.25, 3.57, 25.7], [5.01, 5.34, 23.88], [6.94, 3.68, 21.78], [5.16, 5.73, 20.23], [3.39, 3.57, 33.08], [1.42, 5.39, 31.36], [3.4, 3.58, 29.47], [1.42, 5.39, 27.56], [3.39, 3.57, 25.7], [1.43, 5.38, 23.75], [3.37, 3.6, 21.86], [1.69, 5.14, 19.71], [-0.56, 7.2, 33.08], [5.37, 1.76, 31.36], [-0.55, 7.21, 29.47], [5.37, 1.76, 27.56], [-0.56, 7.21, 25.7], [5.41, 1.72, 23.67], [-0.46, 7.12, 22.18], [4.95, 2.16, 19.63], [3.09, 7.2, 33.08], [1.73, 1.76, 31.36], [3.09, 7.21, 29.47], [1.72, 1.76, 27.56], [3.09, 7.21, 25.7], [1.76, 1.82, 23.88], [3.59, 0.05, 21.78], [1.41, 1.64, 20.22]], "relaxed_positions_A": [[0.46, 6.28, 7.24], [2.82, 4.1, 8.17], [0.65, 1.59, 8.14], [5.15, 6.48, 8.14], [3.2, 0.41, 8.15], [6.54, 4.04, 8.15], [5.38, 1.75, 9.3], [0.04, 6.67, 10.53], [5.07, 4.25, 10.55], [2.87, 1.85, 10.54], [0.32, 3.02, 10.54], [3.69, 6.69, 10.54], [2.53, 4.37, 11.73], [5.06, 2.05, 12.93], [2.23, 6.89, 12.93], [0.0, 4.47, 12.93], [4.76, 5.68, 12.93], [1.42, 2.05, 12.93], [-0.34, 7.02, 14.09], [2.2, 4.67, 15.28], [0.04, 2.35, 15.35], [4.34, 7.02, 15.35], [2.54, 1.08, 15.33], [5.82, 4.64, 15.33], [4.83, 2.26, 16.54], [-0.51, 7.17, 17.31], [4.27, 4.76, 17.7], [2.29, 2.61, 17.7], [6.96, 3.67, 17.99], [3.6, 0.02, 17.99], [-0.22, 3.55, 32.96], [5.09, 5.37, 31.24], [-0.22, 3.56, 29.35], [5.09, 5.37, 27.44], [-0.22, 3.55, 25.59], [5.02, 5.33, 23.81], [6.97, 3.67, 21.7], [5.15, 5.67, 20.23], [3.42, 3.55, 32.96], [1.45, 5.37, 31.24], [3.42, 3.56, 29.35], [1.45, 5.37, 27.44], [3.42, 3.55, 25.59], [1.44, 5.38, 23.65], [3.39, 3.58, 21.83], [1.74, 5.1, 19.66], [-0.53, 7.18, 32.96], [5.4, 1.74, 31.24], [-0.53, 7.19, 29.35], [5.4, 1.74, 27.44], [-0.53, 7.19, 25.59], [5.43, 1.7, 23.58], [-0.46, 7.12, 22.13], [4.96, 2.14, 19.63], [3.12, 7.18, 32.96], [1.75, 1.74, 31.24], [3.12, 7.19, 29.35], [1.75, 1.74, 27.44], [3.12, 7.19, 25.59], [1.79, 1.81, 23.81], [3.6, 0.01, 21.7], [1.46, 1.65, 20.23]], "largest_force_eV_per_A": 0.023}, "run_times": ["structure search with the learned potential PET-MAD and D3 (62 atoms): 116 s on 16 vCPUs (AMD EPYC).", "r²SCAN+rVV10 relaxation of a slab in our DFT code, 7 runs (30 to 62 atoms): 31 to 264 s each on 16 vCPUs (AMD EPYC, Intel Xeon).", "r²SCAN+rVV10 single point of a slab in our DFT code, 7 runs (30 to 62 atoms): 39 to 296 s each on 16 vCPUs (AMD EPYC)."]}